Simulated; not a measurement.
{"series": "Substitutional Sn at the perfect 60° dislocation (glide set) in diamond-cubic elements", "what_changes": "the host", "about": "These values are gathered from the members' own records, and the series may have further members that aren't given here. A pair of members is compared in the methods that have both. The methods disagree on it if two put it in opposite orders, each by more than any stated margin, and it's otherwise too close to tell if one is within that margin. Signs are counted likewise. A percentage is null where the mean size is within the margin. Agreement between methods doesn't show that they're right.", "quantities": [{"quantity": "the binding energy at the best place found, with the Fermi level at mid-gap unless a note says otherwise, in eV (positive for attraction)", "methods_and_checks": ["Plane-wave PAW DFT, on periodic arrays of dislocations 1 to 4 nm apart. r²SCAN relaxed the structures, and the other methods are single points. This kind of calculation missed its small check against measurements. In Si, r²SCAN binds neutral O 44% and neutral B 90% more strongly than measured, and neutral Au 53% more weakly, though measurements average over sites. A weaker check of sites, mostly against images of nitride alloys, passed with 9 of 10: in eight cases in GaN, AlN and diamond (four from one experiment) r²SCAN puts the solute on the observed side of the core, as its size alone would, and in GaN it picks the dislocation that gathers more Al, but not the one that gathers more Mg. Binding energies in other hosts, and the charge levels, are unchecked."], "members": [{"member": "diamond", "r²SCAN": 7.87, "HSE06": 7.76, "dielectric-dependent r²SCAN hybrid": 7.94}, {"member": "Si", "note": "In r²SCAN the clean cell would itself take up charge at that Fermi level, so the neutral line isn't the true reference there.", "r²SCAN": 0.81, "HSE06": 0.81, "dielectric-dependent r²SCAN hybrid": 0.82}], "agreement": {"margin": 0.03, "all methods": {"on_each_member's_sign": {"agree": 2, "disagree": 0}, "on_each_pair's_order": {"agree": 1, "disagree": 0}}, "HSE06 against r²SCAN": {"on_each_member's_sign": {"agree": 2, "disagree": 0}, "on_each_pair's_order": {"agree": 1, "disagree": 0}, "mean_difference": -0.055, "mean_absolute_difference_as_percent_of_the_mean_size": 1.3, "mean_absolute_difference_in_changes_between_members_as_percent_of_their_mean_size": 1.6}, "dielectric-dependent r²SCAN hybrid against r²SCAN": {"on_each_member's_sign": {"agree": 2, "disagree": 0}, "on_each_pair's_order": {"agree": 1, "disagree": 0}, "mean_difference": 0.04, "mean_absolute_difference_as_percent_of_the_mean_size": 0.9, "mean_absolute_difference_in_changes_between_members_as_percent_of_their_mean_size": 0.8}}}]}